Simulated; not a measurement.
{"series": "Responses to fields and strains: Fluorite oxides with 4 Sc on cation sites and 2 anion vacancies, in a cell of 32 formula units, as a (001) film at 0% strain", "what_changes": "the host", "about": "These values are gathered from the members' own records, and the series may have further members that aren't given here. A pair of members is compared in the methods that have both. The methods disagree on it if two put it in opposite orders, each by more than any stated margin, and it's otherwise too close to tell if one is within that margin. Signs are counted likewise. A percentage is null where the mean size is within the margin. Agreement between methods doesn't show that they're right.", "quantities": [{"quantity": "the polar phase's static permittivity normal to the film", "methods_and_checks": ["DFT, for one domain at 0 K, from structures that the learned potential PET-MAD proposed. Each functional has its own relaxations. Against measurements, the static permittivity of stress-free cells in r²SCAN+rVV10 had errors of −31 to +145% (8 values) in HfO2 and its alloys and −11 to +27% (6 values) in ZrO2 and its alloys."], "members": [{"member": "Hf0.5Zr0.5O2", "note": "In LDA the polar cell lies 30% of the way from the pure phase to the tetragonal phase, so its piezoelectric constants can be far from an undistorted one's.", "r²SCAN+rVV10": 37.3, "r²SCAN": 34.2, "PBEsol": 36.7, "LDA": 36.7}, {"member": "HfO2", "r²SCAN+rVV10": 23.8, "r²SCAN": 24.5, "PBEsol": 24.8, "LDA": 23.9}, {"member": "ZrO2", "note": "In LDA the polar cell lies 37% of the way from the pure phase to the tetragonal phase, so its piezoelectric constants can be far from an undistorted one's.", "r²SCAN+rVV10": 45.3, "r²SCAN": 39.7, "PBEsol": 44.4, "LDA": 64.1}], "agreement": {"margin": 0.4, "all methods": {"on_each_member's_sign": {"agree": 3, "disagree": 0}, "on_each_pair's_order": {"agree": 3, "disagree": 0}}, "r²SCAN against r²SCAN+rVV10": {"on_each_member's_sign": {"agree": 3, "disagree": 0}, "on_each_pair's_order": {"agree": 3, "disagree": 0}, "mean_difference": -2.67, "mean_absolute_difference_as_percent_of_the_mean_size": 8.8, "mean_absolute_difference_in_changes_between_members_as_percent_of_their_mean_size": 29.3}, "PBEsol against r²SCAN+rVV10": {"on_each_member's_sign": {"agree": 3, "disagree": 0}, "on_each_pair's_order": {"agree": 3, "disagree": 0}, "mean_difference": -0.167, "mean_absolute_difference_as_percent_of_the_mean_size": 2.3, "mean_absolute_difference_in_changes_between_members_as_percent_of_their_mean_size": 8.8}, "LDA against r²SCAN+rVV10": {"on_each_member's_sign": {"agree": 3, "disagree": 0}, "on_each_pair's_order": {"agree": 3, "disagree": 0}, "mean_difference": 6.1, "mean_absolute_difference_as_percent_of_the_mean_size": 18.3, "mean_absolute_difference_in_changes_between_members_as_percent_of_their_mean_size": 90.2}}}, {"quantity": "the polar phase's e33, in C/m²", "methods_and_checks": ["DFT, for one domain at 0 K, from structures that the learned potential PET-MAD proposed. Each functional has its own relaxations. Signs are for an axis along the polarisation, as counted from the fluorite structure. This quantity wasn't checked against measurements in HfO2 or ZrO2."], "members": [{"member": "Hf0.5Zr0.5O2", "note": "In LDA the polar cell lies 30% of the way from the pure phase to the tetragonal phase, so its piezoelectric constants can be far from an undistorted one's.", "r²SCAN": -0.57, "PBEsol": -0.6, "LDA": -0.07}, {"member": "HfO2", "r²SCAN": -0.85, "PBEsol": -0.87, "LDA": -0.95}, {"member": "ZrO2", "note": "In LDA the polar cell lies 37% of the way from the pure phase to the tetragonal phase, so its piezoelectric constants can be far from an undistorted one's.", "r²SCAN": -0.55, "LDA": 0.59}]}, {"quantity": "the polar phase's d33 with its plane clamped, in pm/V", "methods_and_checks": ["DFT, for one domain at 0 K, from structures that the learned potential PET-MAD proposed. Each functional has its own relaxations. Signs are for an axis along the polarisation, as counted from the fluorite structure. This quantity wasn't checked against measurements in HfO2 or ZrO2."], "members": [{"member": "Hf0.5Zr0.5O2", "note": "In LDA the polar cell lies 30% of the way from the pure phase to the tetragonal phase, so its piezoelectric constants can be far from an undistorted one's.", "r²SCAN": -1.38, "PBEsol": -1.47, "LDA": -0.17}, {"member": "HfO2", "r²SCAN": -2.13, "PBEsol": -2.28, "LDA": -2.38}, {"member": "ZrO2", "note": "In LDA the polar cell lies 37% of the way from the pure phase to the tetragonal phase, so its piezoelectric constants can be far from an undistorted one's.", "r²SCAN": -1.3, "PBEsol": -0.99, "LDA": 1.67}]}, {"quantity": "the tetragonal phase's static permittivity normal to the film, with its fourfold axis in the film's plane", "methods_and_checks": ["DFT, for one domain at 0 K, from structures that the learned potential PET-MAD proposed. Each functional has its own relaxations. Against measurements, the static permittivity of stress-free cells in r²SCAN+rVV10 had errors of −31 to +145% (8 values) in HfO2 and its alloys and −11 to +27% (6 values) in ZrO2 and its alloys."], "members": [{"member": "Hf0.5Zr0.5O2", "note": "In r²SCAN and PBEsol the tetragonal cell has distorted with the cell's own period, and only 52 to 57% of the Hf and Zr that could have eight bonds keep them. That can halve its permittivity. The other methods are in a less distorted form.", "r²SCAN+rVV10": 66.1, "r²SCAN": 44.4, "PBEsol": 45.2, "LDA": 48.4}, {"member": "HfO2", "note": "In every method the tetragonal cell has distorted with the cell's own period, and only 38 to 48% of the Hf and Zr that could have eight bonds keep them. That can halve its permittivity.", "r²SCAN+rVV10": 31.7, "r²SCAN": 33.3, "PBEsol": 33.9, "LDA": 32.8}, {"member": "ZrO2", "r²SCAN+rVV10": 46.9, "r²SCAN": 47.8, "PBEsol": 50.1, "LDA": 43.8}], "agreement": {"margin": 0.4, "all methods": {"on_each_member's_sign": {"agree": 3, "disagree": 0}, "on_each_pair's_order": {"agree": 2, "disagree": 1}}, "r²SCAN against r²SCAN+rVV10": {"on_each_member's_sign": {"agree": 3, "disagree": 0}, "on_each_pair's_order": {"agree": 2, "disagree": 1}, "mean_difference": -6.4, "mean_absolute_difference_as_percent_of_the_mean_size": 16.7, "mean_absolute_difference_in_changes_between_members_as_percent_of_their_mean_size": 67.7}, "PBEsol against r²SCAN+rVV10": {"on_each_member's_sign": {"agree": 3, "disagree": 0}, "on_each_pair's_order": {"agree": 2, "disagree": 1}, "mean_difference": -5.17, "mean_absolute_difference_as_percent_of_the_mean_size": 18.2, "mean_absolute_difference_in_changes_between_members_as_percent_of_their_mean_size": 70.1}, "LDA against r²SCAN+rVV10": {"on_each_member's_sign": {"agree": 3, "disagree": 0}, "on_each_pair's_order": {"agree": 3, "disagree": 0}, "mean_difference": -6.57, "mean_absolute_difference_as_percent_of_the_mean_size": 15.1, "mean_absolute_difference_in_changes_between_members_as_percent_of_their_mean_size": 54.7}}}, {"quantity": "the monoclinic phase's static permittivity normal to the film, with its long axis (when stress-free) along the film's normal and its twofold axis in the film's plane", "methods_and_checks": ["DFT, for one domain at 0 K, from structures that the learned potential PET-MAD proposed. Each functional has its own relaxations. Against measurements, the static permittivity of stress-free cells in r²SCAN+rVV10 had errors of −31 to +145% (8 values) in HfO2 and its alloys and −11 to +27% (6 values) in ZrO2 and its alloys."], "members": [{"member": "Hf0.5Zr0.5O2", "r²SCAN+rVV10": 15.6, "r²SCAN": 16.0, "PBEsol": 16.3, "LDA": 15.4}, {"member": "HfO2", "r²SCAN+rVV10": 14.8, "r²SCAN": 15.2, "PBEsol": 15.6, "LDA": 14.7}, {"member": "ZrO2", "r²SCAN+rVV10": 16.4, "r²SCAN": 16.9, "PBEsol": 17.2, "LDA": 16.1}], "agreement": {"margin": 0.2, "all methods": {"on_each_member's_sign": {"agree": 3, "disagree": 0}, "on_each_pair's_order": {"agree": 3, "disagree": 0}}, "r²SCAN against r²SCAN+rVV10": {"on_each_member's_sign": {"agree": 3, "disagree": 0}, "on_each_pair's_order": {"agree": 3, "disagree": 0}, "mean_difference": 0.433, "mean_absolute_difference_as_percent_of_the_mean_size": 2.8, "mean_absolute_difference_in_changes_between_members_as_percent_of_their_mean_size": 6.3}, "PBEsol against r²SCAN+rVV10": {"on_each_member's_sign": {"agree": 3, "disagree": 0}, "on_each_pair's_order": {"agree": 3, "disagree": 0}, "mean_difference": 0.767, "mean_absolute_difference_as_percent_of_the_mean_size": 4.9, "mean_absolute_difference_in_changes_between_members_as_percent_of_their_mean_size": 6.2}, "LDA against r²SCAN+rVV10": {"on_each_member's_sign": {"agree": 3, "disagree": 0}, "on_each_pair's_order": {"agree": 3, "disagree": 0}, "mean_difference": -0.2, "mean_absolute_difference_as_percent_of_the_mean_size": 1.3, "mean_absolute_difference_in_changes_between_members_as_percent_of_their_mean_size": 12.5}}}]}